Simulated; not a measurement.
{"conductor": "ZrSi2 (C49)", "space_group": "Cmcm", "grain_boundary": "asymmetric 105° boundary (-1 -7 0)/(0 0 1)", "series": ["Asymmetric high-angle grain boundaries in ZrSi2 (C49)"], "method_of_the_energies": "Plane-wave PAW DFT in our DFT code, at 0 K, without vibrations or spin–orbit coupling. The periodic cell has 216 atoms, and two boundaries about 17 Å apart, which an inversion makes alike. r²SCAN relaxed its atoms (to 0.015 eV/Å, on a coarser mesh, and without the program's test for saddles) and its third vector. The energies are single points on a mesh of 20 k-points in the whole zone, in a single layer along the normal, with a Gaussian smearing of 0.15 eV extrapolated to none, and with the search for lower electronic states on. Those in PBEsol and RPBE are on r²SCAN's structures, scaled evenly to each method's own bulk volume. The plane waves fade out smoothly around 450 eV in r²SCAN, 450 eV in PBEsol and 450 eV in RPBE. The boundary's energy is the excess over the perfect crystal, strained as each grain is, on the same k-points in the plane, so that much of their error cancels.", "method_of_the_resistance": "Landauer transmission at zero bias between two semi-infinite perfect crystals, from plane-wave PAW DFT in our DFT code, in r²SCAN, PBEsol and LAK (the meta-GGA of Lebeda, Aschebrock and Kümmel), all on one structure. The junction's potential comes from a slab of 300 atoms, with about 15 Å or more of each crystal, k-points that span 38 Å or more, a Gaussian smearing of 0.1 eV and no search for lower electronic states. Each crystal's potential comes from a bulk run of its own. The plane waves fade out smoothly around 300 eV in r²SCAN, 300 eV in PBEsol and 570 eV in LAK. The conductance per area, G, is averaged over the electrons' energies at 300 K, with the atoms at rest, and is summed over 58 inequivalent k-points in r²SCAN, on a fixed mesh of 14×8. With G₁ and G₂ the perfect crystals' ballistic conductances, the specific resistance is 1/G − (1/G₁ + 1/G₂)/2, a formula that takes the arriving electrons' directions to be randomised. 1 fΩ m² is 10⁻¹⁵ Ω m². The junction is one boundary of the periodic cell, cut midway to the next on each side, and not relaxed again. The program's second, refined self-consistent run was left out.", "structure_found_by": "Learned potentials only proposed the structures. 4 independent searches, and one more from their best, made 13,757 trials on the learned PET-MAD-XS, many with annealing, that varied the grains' slide and the boundary's number of atoms, and exchanged unlike atoms, at the crystal's own composition. The learned PET-MAD ranked the best, and another learned potential annealed the lowest again. r²SCAN relaxed 11 candidates, and this is the lowest that ended soundly, as the relaxation's mesh ranked them. No larger repeat was tried, and the search kept the boundary to a layer about 10 Å thick.", "tests": "These tests began from our usual meshes, which have a single layer of k-points along the normal. We tested one randomly drawn high-angle boundary in each of nine conductors, in r²SCAN. Grains about 1.7 times as thick changed the energy by at most 3%. Outside MoSi2, they changed the resistance by 4% in Cu and by under 2% in the rest. In six, 18 Å of each crystal in place of 11, and a finer sum over k-points, each changed the resistance by under 1%. MoSi2's changed by 7% with a longer slab and by 2% with a finer sum. Searches twice as long, from other seeds, changed the energy by at most 1.9% for eight boundaries in elemental metals and eight in compounds, but two of their resistances by 5 and 9%. For one boundary each in CoAl, RhAl, IrAl, NiSi and NiSi2, 22 Å of each crystal in place of 15 changed the resistance by at most 0.4%, though a crystal's potential had strayed by up to 0.5 eV. On 15 ordered grain boundaries in 11 conductors, 25 Å of each crystal in the slab changed the resistance by at most 0.5%. As a second code, SIESTA with TBtrans repeated 21 of our smaller general boundaries and faults in PBEsol, on the same structures and by the same formula. Of those, 9 had guests, and all were drawn at random. Our DFT code's whole resistance differed from SIESTA's by a median 0.9%, and by at most 19%.", "lab_check": "We found no usable measurement of the resistance of a boundary or fault in such a compound. On elemental metals' clean boundaries this method missed its lab check, as in earlier studies, since real polycrystals resisted up to several times as much. These energies haven't been compared with measurements.", "geometry": {"chosen": "At random, from the boundaries with unlike planes on the two sides that fit a small periodic cell, are turned by over 15° and lie over 10° from a symmetric one. It stands for a general boundary, but isn't a draw from a real film's.", "lower grain": {"plane": "(-1 -7 0)", "along_x": "[0 0 -1]"}, "upper grain": {"plane": "(0 0 1)", "along_x": "[-1 0 0]"}, "disorientation_deg": 105, "that_smallest_equivalent_rotation's_axis_from_the_boundary's_normal_deg": 63, "largest_strain_of_either_grain_in_the_plane_percent": 0.29, "r²SCAN_lattice_constants_A": [3.688, 14.865, 3.666]}, "doubts": ["Some of these results are doubtful; see the notes after them."], "energy_J_m2": {"r²SCAN": 0.61, "PBEsol": 0.66, "RPBE": 0.58}, "resistance": {"r²SCAN": {"specific_resistance_fOhm_m2": 4.28, "conductance_per_fOhm_m2": 0.1318, "perfect_crystal's_ballistic_conductance_per_fOhm_m2": {"lower grain": 0.255, "upper grain": 0.373}, "percent_of_channels_reflected": {"lower grain": 48.2, "upper grain": 64.7}, "percent_that_must_reflect_for_want_of_a_channel_at_the_same_wavevector_of_this_cell": {"lower grain": 9.0, "upper grain": 38.0}, "change_in_the_resistance_on_every_other_k_point_percent": 7.2}, "PBEsol": {"specific_resistance_fOhm_m2": 4.16, "conductance_per_fOhm_m2": 0.136, "perfect_crystal's_ballistic_conductance_per_fOhm_m2": {"lower grain": 0.265, "upper grain": 0.382}, "percent_of_channels_reflected": {"lower grain": 48.8, "upper grain": 64.4}, "percent_that_must_reflect_for_want_of_a_channel_at_the_same_wavevector_of_this_cell": {"lower grain": 9.0, "upper grain": 37.0}, "change_in_the_resistance_on_every_other_k_point_percent": 4.3}, "LAK": {"specific_resistance_fOhm_m2": 4.27, "conductance_per_fOhm_m2": 0.1314, "perfect_crystal's_ballistic_conductance_per_fOhm_m2": {"lower grain": 0.25, "upper grain": 0.373}, "percent_of_channels_reflected": {"lower grain": 47.6, "upper grain": 64.7}, "percent_that_must_reflect_for_want_of_a_channel_at_the_same_wavevector_of_this_cell": {"lower grain": 9.0, "upper grain": 39.0}, "change_in_the_resistance_on_every_other_k_point_percent": 7.1}}, "its_range_across_methods_as_percent_of_their_mean": 2.8, "resistivity_that_one_such_boundary_across_a_line_every_10_nm_would_add_uOhm_cm": {"r²SCAN": 42.8, "PBEsol": 41.6, "LAK": 42.7}, "resistance_over_that_of_a_wall_that_scatters_every_electron_at_random": {"r²SCAN": 1.3, "PBEsol": 1.3, "LAK": 1.3}, "copper_by_the_same_methods": {"of": "the mean of six asymmetric high-angle grain boundaries", "specific_resistance_fOhm_m2": {"r²SCAN": 0.185, "PBEsol": 0.184, "LAK": 0.19}, "this_one's_over_that": {"r²SCAN": 23, "PBEsol": 23, "LAK": 22}}, "another_form_of_this_boundary": {"about": "In r²SCAN, the next form, as the relaxation's mesh ranked them.", "energy_J_m2": 0.73, "specific_resistance_fOhm_m2": 4.38}, "the_boundary": {"about": "In r²SCAN, against the perfect crystal with as many atoms. An atom is disturbed if its dozen or so nearest neighbours lie, as a root mean square, over 0.24 Å from their places on either side, where one of the wrong element counts as missing.", "repeat's_area_A2": 109.4, "excess_volume_A3_per_A2": 0.14, "disturbed_atoms_per_nm2": 21.9, "thickness_of_their_layer_A": 4.0, "change_in_pairs_within_3.22_A_per_nm2": {"Si–Si": -1.8, "Si–Zr": -3.7, "Zr–Zr": 0.0}, "shortest_distances_A": {"Si–Si": {"here": 2.26, "in_the_bulk": 2.39}, "Si–Zr": {"here": 2.66, "in_the_bulk": 2.72}, "Zr–Zr": {"here": 3.51, "in_the_bulk": 3.64}}, "roomiest_hole's_distance_to_its_atoms_A": {"here": 2.45, "in_the_bulk": 2.04}}, "structure": {"repeat_in_the_plane_A": [[7.3544, 0.0, 0.0], [0.0, 14.8801, 0.0]], "lower_crystal": {"fills_the_heights_below_A": 0.0, "vectors_A": [[-3.6772, 0.0, 0.0], [0.0, -14.8801, 0.0], [0.0, -3.1927, 1.8391]], "atoms_A": [["Zr", 4.596, 1.866, 1.396], ["Zr", 2.758, -3.976, -8.752], ["Si", 2.758, -1.437, -4.343], ["Si", 4.596, -0.672, -3.013], ["Si", 4.596, -2.906, -6.895], ["Si", 2.758, 0.797, -0.462]]}, "atoms_between_A": [["Si", 4.597, 14.074, 0.5], ["Si", 0.919, 14.074, 0.5], ["Zr", 6.435, 9.817, 0.514], ["Zr", 2.758, 9.817, 0.514], ["Si", 0.92, 7.818, 0.662], ["Si", 4.597, 7.818, 0.662], ["Si", 2.757, 3.875, 1.089], ["Si", 6.434, 3.875, 1.089], ["Zr", 0.919, 1.873, 1.338], ["Zr", 4.596, 1.873, 1.338], ["Si", 6.435, 12.484, 1.446], ["Si", 2.758, 12.484, 1.446], ["Zr", 6.435, 6.642, 2.264], ["Zr", 2.758, 6.642, 2.264], ["Si", 0.919, 10.883, 2.398], ["Si", 4.596, 10.883, 2.398], ["Si", 4.596, 4.647, 2.415], ["Si", 0.919, 4.647, 2.415], ["Si", 6.434, 0.641, 2.933], ["Si", 2.757, 0.641, 2.933], ["Si", 6.434, 9.293, 3.295], ["Si", 2.757, 9.293, 3.295], ["Zr", 0.919, 13.532, 3.301], ["Zr", 4.596, 13.532, 3.301], ["Zr", 2.756, 3.432, 3.992], ["Zr", 6.434, 3.432, 3.992], ["Si", 4.596, 7.697, 4.166], ["Si", 0.919, 7.697, 4.166], ["Si", 4.595, 1.44, 4.26], ["Si", 0.918, 1.44, 4.26], ["Si", 2.756, 6.091, 5.015], ["Si", 6.433, 6.091, 5.015], ["Si", 6.434, 12.36, 5.047], ["Si", 2.757, 12.36, 5.048], ["Zr", 0.918, 10.354, 5.203], ["Zr", 4.596, 10.354, 5.203], ["Zr", 2.755, 0.234, 5.84], ["Zr", 6.432, 0.234, 5.839], ["Si", 0.918, 4.508, 5.848], ["Si", 4.595, 4.508, 5.848], ["Si", 0.918, 13.124, 6.425], ["Si", 4.595, 13.124, 6.425], ["Si", 2.756, 2.951, 6.727], ["Si", 6.433, 2.951, 6.727], ["Si", 2.756, 9.11, 6.783], ["Si", 6.434, 9.111, 6.785], ["Zr", 4.595, 7.123, 6.902], ["Zr", 0.918, 7.123, 6.902], ["Si", 4.594, 1.367, 7.667], ["Si", 0.917, 1.367, 7.667], ["Zr", 2.757, 11.86, 8.122], ["Zr", 6.434, 11.86, 8.122], ["Si", 4.594, 9.691, 8.153], ["Si", 0.919, 9.691, 8.153], ["Si", 2.755, 14.834, 8.497], ["Si", 6.432, 14.834, 8.497], ["Zr", 0.917, 4.01, 8.56], ["Zr", 4.595, 4.01, 8.56], ["Si", 2.757, 6.011, 8.621], ["Si", 6.434, 6.011, 8.621], ["Zr", 6.433, 8.495, 10.008], ["Zr", 2.755, 8.494, 10.008], ["Si", 4.593, 11.033, 10.102], ["Si", 0.916, 11.033, 10.102], ["Si", 0.918, 6.285, 10.232], ["Si", 4.595, 6.285, 10.232], ["Si", 6.433, 3.149, 10.284], ["Si", 2.756, 3.149, 10.284], ["Zr", 4.594, 1.016, 10.384], ["Zr", 0.917, 1.016, 10.384], ["Si", 6.431, 13.726, 10.469], ["Si", 2.754, 13.726, 10.469], ["Si", 4.595, 9.297, 11.905], ["Si", 0.917, 9.297, 11.905], ["Zr", 6.432, 11.567, 12.054], ["Zr", 2.755, 11.567, 12.054], ["Si", 6.434, 6.308, 12.086], ["Si", 2.756, 6.308, 12.086], ["Si", 4.593, 13.74, 12.118], ["Si", 0.916, 13.74, 12.118], ["Zr", 4.594, 4.141, 12.125], ["Zr", 0.917, 4.141, 12.125], ["Si", 2.756, 1.829, 12.185], ["Si", 6.433, 1.829, 12.185], ["Zr", 2.755, 8.456, 13.82], ["Zr", 6.432, 8.456, 13.82], ["Si", 0.916, 10.75, 13.858], ["Si", 4.593, 10.75, 13.858], ["Si", 0.917, 6.31, 13.896], ["Si", 4.594, 6.31, 13.896], ["Si", 6.432, 13.738, 13.962], ["Si", 2.755, 13.738, 13.962], ["Si", 2.755, 3.384, 13.979], ["Si", 6.433, 3.384, 13.979], ["Zr", 0.916, 1.004, 13.981], ["Zr", 4.594, 1.004, 13.981], ["Si", 0.916, 9.224, 15.686], ["Si", 4.593, 9.224, 15.686], ["Zr", 2.756, 11.58, 15.718], ["Zr", 6.433, 11.58, 15.718], ["Si", 2.756, 6.305, 15.741], ["Si", 6.433, 6.305, 15.741], ["Si", 0.917, 13.725, 15.763], ["Si", 4.594, 13.725, 15.763], ["Zr", 4.594, 4.169, 15.798], ["Zr", 0.917, 4.169, 15.798], ["Si", 6.433, 1.845, 15.804], ["Si", 2.756, 1.845, 15.804]], "upper_crystal": {"fills_the_heights_above_A": 16.669, "vectors_A": [[-3.6772, 0.0, 0.0], [1.8386, -7.44, 0.0], [0.0, 0.0, 3.6685]], "atoms_A": [["Zr", 0.917, 15.883, 17.586], ["Zr", 0.917, 4.157, 19.42], ["Si", 0.917, 9.253, 19.42], ["Si", 0.917, 10.787, 17.586], ["Si", 0.917, 6.303, 17.586], ["Si", 0.917, 13.738, 19.42]]}}, "notes_on_the_results": {"doubts": ["In r²SCAN, PBEsol and LAK: a crystal's potential in the slab strays from its bulk's by over 0.15 eV somewhere, so the slab may be too short."]}, "run_times": ["r²SCAN relaxation of the bulk, in our DFT code (6 atoms): 9 s on one H100.", "r²SCAN relaxation of the two strained crystals, in our DFT code (6 atoms): 29 s on one H100.", "search for the boundary's low forms, on the learned potentials PET-MAD-XS and PET-MAD, 5 runs: 5,456 to 5,507 s each on 32 vCPUs (AMD EPYC, Intel Xeon).", "anneals by molecular dynamics, and relaxations with a learned potential, and not DFT, 2 runs (204 to 216 atoms): 445 to 526 s each on one shared H100.", "r²SCAN relaxation of a form of the boundary, in our DFT code, 11 runs (204 to 216 atoms): 12 to 23 s each on one H100.", "r²SCAN single points of the grains' perfect crystals, in our DFT code, 2 runs (6 atoms): 8 to 14 s each on one H100.", "r²SCAN single point of the bicrystal, in our DFT code, 2 runs (204 to 216 atoms): 41 to 50 s each on one H100.", "PBEsol relaxation of the bulk, in our DFT code (6 atoms): 12 s on one H100.", "PBEsol single point of the bicrystal, in our DFT code (216 atoms): 23 s on one H100.", "PBEsol single points of the grains' perfect crystals, in our DFT code (6 atoms): 45 s on 16 vCPUs (Intel Xeon).", "RPBE relaxation of the bulk, in our DFT code (6 atoms): 14 s on one H100.", "RPBE single point of the bicrystal, in our DFT code (216 atoms): 25 s on one H100.", "RPBE single points of the grains' perfect crystals, in our DFT code (6 atoms): 58 s on 16 vCPUs (Intel Xeon 6975P-C).", "r²SCAN transmission in our DFT code, 2 runs (294 to 300 atoms): 96 to 102 s each on one H100.", "PBEsol transmission in our DFT code (300 atoms): 107 s on one H100.", "LAK transmission in our DFT code (300 atoms): 217 s on one H100."]}